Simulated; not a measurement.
{"formula": "LaAu4Al8Si", "space_group": "P4mm", "property": "electric field gradients and quadrupole couplings", "method": {"name": "r²SCAN", "program": "dft", "known_error": "These runs use's own PAW data, which differ from the ground state's."}, "notes": ["The gradients are for atoms at rest. Vzz is the tensor's principal value of largest size. A coupling is the size of eQVzz/h, for the isotope's tabulated quadrupole moment Q (Stone, IAEA, INDC(NDS)-0833, 2021). A site's number counts its element's sites in the structure's order.", "Spin–orbit coupling is left out, which can move the gradients at and beside Au. In our tests it moved some heavy elements' by next to nothing, and Bi's in Bi₂Se₃ by over half."], "caution": "Some of these results are doubtful; see the notes after them.", "structure": {"cell": {"a": 4.289, "c": 14.256}, "sites": [["La", "1a", 0, 0, 0], ["Au", "1a", 0, 0, 0.2778], ["Au", "1a", 0, 0, 0.6961], ["Au", "1b", 0.5, 0.5, 0.4878], ["Au", "1b", 0.5, 0.5, 0.902], ["Al", "2c", 0.5, 0, 0.18], ["Al", "2c", 0.5, 0, 0.3839], ["Al", "2c", 0.5, 0, 0.593], ["Al", "2c", 0.5, 0, 0.8004], ["Si", "1b", 0.5, 0.5, 0.0746]], "relaxed_in": "r²SCAN", "starting_structure": "a calculated one, made by putting other elements into a structure from the Materials Project or the Crystallography Open Database and relaxing it with the learned potential PET-OMat"}, "values": {"sites": {"La": {"Vzz_1e21_V_per_m2": 10.3, "asymmetry": 0.0, "isotope": "139La", "quadrupole_coupling_size_MHz": 51.1, "highest_NQR_line_MHz": 10.9}, "Au1": {"Vzz_1e21_V_per_m2": 9.93, "asymmetry": 0.0, "Vzz_axis": "along c", "isotope": "197Au", "quadrupole_coupling_size_MHz": 131, "highest_NQR_line_MHz": 65.7}, "Au2": {"Vzz_1e21_V_per_m2": 8.13, "asymmetry": 0.0, "Vzz_axis": "along c", "isotope": "197Au", "quadrupole_coupling_size_MHz": 108, "highest_NQR_line_MHz": 53.8}, "Au3": {"Vzz_1e21_V_per_m2": -7.93, "asymmetry": 0.0, "Vzz_axis": "along c", "isotope": "197Au", "quadrupole_coupling_size_MHz": 105, "highest_NQR_line_MHz": 52.5}, "Au4": {"Vzz_1e21_V_per_m2": -5.38, "asymmetry": 0.0, "Vzz_axis": "along c (towards a neighbouring Si)", "isotope": "197Au", "quadrupole_coupling_size_MHz": 71.2, "highest_NQR_line_MHz": 35.6}, "Al1": {"Vzz_1e21_V_per_m2": 2.36, "asymmetry": 0.3, "isotope": "27Al", "quadrupole_coupling_size_MHz": 8.36, "highest_NQR_line_MHz": 2.46}, "Al2": {"Vzz_1e21_V_per_m2": 0.2, "asymmetry": 0.18, "isotope": "27Al", "quadrupole_coupling_size_MHz": 0.715, "highest_NQR_line_MHz": 0.213}, "Al3": {"Vzz_1e21_V_per_m2": -0.16, "asymmetry": 0.9, "isotope": "27Al", "quadrupole_coupling_size_MHz": 0.566, "highest_NQR_line_MHz": 0.152}, "Al4": {"Vzz_1e21_V_per_m2": 0.65, "asymmetry": 0.79, "isotope": "27Al", "quadrupole_coupling_size_MHz": 2.32, "highest_NQR_line_MHz": 0.636}, "Si": {"Vzz_1e21_V_per_m2": -1.19, "asymmetry": 0.0}}}, "ground_state": {"method": "r²SCAN", "program": "dft", "energy_above_hull_meV_per_atom": 12, "magnetic_order": "none"}, "notes_on_the_results": {"notes": ["At Au3, a coarser mesh of k-points changes the gradient by 6%.", "At Au4, a coarser mesh of k-points changes the gradient by 10%.", "By Löwdin's projections in the DFT code, Au1's d orbitals hold 9.48 electrons, and dxy + dx²−y² − (dxz + dyz)/2 − dz² is −0.01, with z along the axis of Vzz; Au2's d orbitals hold 9.50 electrons, and dxy + dx²−y² − (dxz + dyz)/2 − dz² is −0.01, with z along the axis of Vzz; Au3's d orbitals hold 9.49 electrons, and dxy + dx²−y² − (dxz + dyz)/2 − dz² is 0.00, with z along the axis of Vzz. These counts move charge from anions to cations, so they compare only between sites with like neighbours, and to about 0.03 electron. A positive imbalance makes Vzz more positive, but uneven p orbitals, which aren't counted, often outweigh it.", "The gradient at Au1, Au2, Au3 and Au4 is less sure than the known error says. Those of linear gold(I) were 11 to 38% too small, and those of square-planar gold(III) up to 1.9 mm/s off, most of all where the measured one is near zero.", "At La, Al1, Al2, Al3, Al4 and Si, a coarser mesh of k-points may change the gradient by up to a quarter, or by 0.04 × 10²¹ V/m² where it is small.", "Where the asymmetry is near 1, Vzz's sign and axis say little.", "The remaining notes are on the crystal's structure and ground state.", "The crystal lies 12 meV per atom above another structure of this formula, one built by analogy with a form of SmAu₄Al₈Si, in space group I4/mmm."]}, "run_times": {"this_property": ["r²SCAN single point with electric field gradients (14 atoms, 726 k-points): 2.4 min on 4 vCPUs (Intel Xeon).", "r²SCAN single point with electric field gradients on a coarser k-mesh as a check (14 atoms, 384 k-points): 51 s on 4 vCPUs (Intel Xeon).", "r²SCAN single point (14 atoms, 384 k-points): 37 s on 4 vCPUs (AMD EPYC).", "Together these used 15 vCPU-minutes."]}}